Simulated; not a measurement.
{"formula": "MoOF", "space_group": "C2/m", "property": "orbital make-up of the electronic states", "method": {"name": "r²SCAN+U+rVV10 (U = 2.7 eV on Mo), with Löwdin's projections of the states", "program": "our DFT code", "known_error": "In our tests on eleven compounds of Cr to Ni, VASP's U, which acts on other orbitals than our DFT code's, gave the d states 1 to 9 points more of the valence edge, in one made the lowest empty state another band's, and moved the d states' centre up by up to 0.4 eV and the anion's p down by up to 0.6 in the five where those were compared, while another choice of orbitals often changes a share by 10 to 60% of itself."}, "notes": ["Our DFT code projects the states on free atoms' orbitals, made orthogonal by Löwdin's method, and our own script averages over energy, so counts and shares are approximate.", "A shell's centre is the mean energy of the middle 80% of its filled states, over all its element's atoms, and its marks are the means around their 10% and 90% points. Its count includes its share of the bonds, so a formally empty shell has one too.", "What a shell has below the lowest energy that is counted, as in the 2s bands of N, O and F, is left out, so its count can be short.", "Energies are from the valence-band top, and states are counted down to −12 eV. A shell may have gaps between its marks, so its centre is a mean and needn't be a level. Weight in a distant band can pull a mark far out, and the centre too.", "The U lowers the filled states of the shell that it acts on and raises the empty ones, so these figures depend on its size.", "The shares of the highest filled and the lowest empty state are means over any states that are degenerate with them. Those within 0.3 eV can differ, since a flatter band nearby can outweigh that state.", "The rest of the states lies in shells that aren't named, such as most elements' outer s, or in no orbital, as between the atoms. Most metals' empty p shells aren't projected on, so their neighbours' counts and shares take in part of that weight.", "The remaining notes are on the crystal's structure and ground state.", "In r²SCAN+U, our DFT code puts Mo₂O₃, of which our lists have no measured sample, 0.2 eV per Mo below a mixture of Mo and MoO₂, with the metal at its fitted energy. VASP, whose U acts on other orbitals, puts it 0.1 eV above. So the energy of a reaction in which trivalent Mo changes its valence is unsure by a few tenths of an eV per Mo, which can bear on the energy above the hull.", "r²SCAN+U+rVV10 can choose the wrong magnetic order, or give one to a crystal that really has none."], "caution": "The crystal's structure or ground state is in some doubt; see the notes after the results.", "values": {"filled_shells": {"Mo 4d": {"electrons_per_atom": 4.0, "centre_eV": -3.27, "lower_mark_eV": -7.2, "upper_mark_eV": -0.8}, "O 2p": {"electrons_per_atom": 4.9, "centre_eV": -4.04, "lower_mark_eV": -6.1, "upper_mark_eV": -1.5}, "F 2p": {"electrons_per_atom": 5.6, "centre_eV": -6.69, "lower_mark_eV": -7.8, "upper_mark_eV": -4.6}}, "shares_within_0.3_eV_of_the_valence_band_top_percent": {"Mo 4d": 47, "O 2p": 39, "F 2p": 3, "the rest": 11}, "shares_within_0.3_eV_of_the_conduction_band_bottom_percent": {"Mo 4d": 80, "O 2p": 7, "F 2p": 2, "the rest": 11}, "shares_of_the_highest_filled_state_percent": {"Mo 4d": 44, "O 2p": 36, "F 2p": 4, "the rest": 15}, "shares_of_the_lowest_empty_state_percent": {"Mo 4d": 78, "O 2p": 9, "F 2p": 2, "the rest": 11}}, "structure": {"cell": {"a": 9.784, "b": 3.331, "c": 5.854, "beta": 127.28}, "sites": [["Mo", "4i", 0.24, 0, 0.2589], ["O", "4i", 0.365, 0, 0.6938], ["F", "4i", 0.1368, 0, 0.7994]], "relaxed_in": "r²SCAN+U+rVV10 (U = 2.7 eV on Mo)", "starting_structure": "a calculated one from the Alexandria database"}, "ground_state": {"method": "r²SCAN+U+rVV10", "program": "our DFT code", "energy_above_hull_meV_per_atom": 194, "magnetic_order": "antiferromagnetic"}, "notes_on_the_results": {"notes": ["The remaining notes are on the crystal's structure and ground state.", "Another structure of this formula, one built by analogy with a form of CrOF, in space group P2_1/c, lies 122 meV per atom below the crystal.", "A U works against bonds between atoms of Mo or W, and favours moments in their place. In this crystal, atoms of Mo or W have moments, and their polyhedra share edges or faces. Not all such neighbours really bond. But if these do, their moments, their couplings and the gap may be false, and a form with shorter bonds may be more stable. An oxide may also seem much more stable than it is: of 36 with such moments, the U lowered the energy above the hull in 28, and by over 100 meV per atom in 11.", "The gap in r²SCAN+U+rVV10 may be too narrow, but a U on Mo or W can also open a gap in a crystal that is really a metal."]}, "run_times": {"this_property": ["Our DFT code, r²SCAN+U+rVV10 single point with density of states (12 atoms, 160 k-points, 1,190-point k-mesh for the density of states, spin-polarised): 31 s on 16 vCPUs (AMD EPYC)."]}}